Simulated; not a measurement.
{"formula": "ScCr2Ga4", "space_group": "I4/mmm", "property": "relaxed structure and formation energy", "method": {"name": "r²SCAN", "program": "dft", "known_error": "On magnetic metals in our tests, it missed measured formation enthalpies by 0.08 eV per atom and volumes by 2% on average. Its competing phases and elements may have used any of our builds. Put on one zero, their energies agreed within 0.13 meV per atom in nine of ten, but about one magnetic run in fifty ended in another state."}, "notes": ["A learned potential took the relaxation's first steps, and DFT finished it. No distortion of lower symmetry was looked for, except any that an order of spins or orbitals brings, so the crystal may be unstable against one.", "The hull is built from a list of measured and predicted phases of these elements, in the same method. Most of those were relaxed by a learned potential and then loosely by DFT, which in a few left the potential's cell as it was.", "In our tests the cohesive energies of 22 transition metals missed by 0.4 eV per atom on average, and a compound carries its elements' errors in proportion.", "The states at the Fermi level are averaged over about 0.1 eV.", "Our list of phases has no other structure of this formula, so none was compared.", "r²SCAN puts the magnetic metals Cr, Fe and Co too low in energy beside many of their compounds, so one that has been made can seem unstable, most of all where that element is among its competing phases. In our tests, the formation energies of CoSb, Co₂P, Zr₂Co, HfCo₂, FeGe, FeSi and Cr₃Si lay about 0.1 to 0.2 eV per atom above measured ones, but those of Pt's alloys with Cr or Fe (CrPt₃, FePt, FePt₃ and Fe₃Pt) lay about as far below.", "r²SCAN can give a metal moments that are too large, or that the real one lacks, and can choose the wrong order."], "structure": {"cell": {"a": 6.565, "c": 5.139}, "sites": [["Sc", "2a", 0, 0, 0], ["Cr", "4d", 0, 0.5, 0.25], ["Ga", "8h", 0.3021, 0.3021, 0]], "relaxed_in": "r²SCAN", "before_relaxation": {"source": "a calculated one from the Alexandria database", "space_group": "I4/mmm", "cell": {"a": 6.417, "c": 5.061}, "sites": [["Sc", "2a", 0, 0, 0], ["Cr", "4d", 0, 0.5, 0.25], ["Ga", "8h", 0.3015, 0.3015, 0]]}}, "values": {"formation_energy_eV_per_atom": -0.31, "energy_above_hull_meV_per_atom": 29, "cohesive_energy_eV_per_atom": 3.5, "band_gap_eV": 0.0, "states_at_fermi_level_per_eV_per_atom": 0.32, "unenhanced_sommerfeld_coefficient_mJ_per_K2_per_mol_of_atoms": 0.76, "density_g_per_cm3": 6.42, "volume_Å3_per_atom": 15.82, "magnetic_order": "antiferromagnetic", "kind_of_order_is_decided_in_this_method": true, "net_moment_μB_per_formula_unit": 0.0, "dimensions_of_bonding": 3, "is_polar": false, "nearest_neighbours_Å": {"Cr–Cr": 2.57, "Ga–Ga": 2.6, "Sc–Ga": 2.8}, "neighbours": {"Sc": "12 Ga (4 at 2.80 and 8 at 3.16 Å)", "Cr": "2 Cr at 2.57 Å and 8 Ga at 2.70 Å", "Ga": "4 Ga (2 at 2.60 and 2 at 2.75 Å), 4 Cr at 2.70 Å and 3 Sc (1 at 2.80 and 2 at 3.16 Å)"}, "shortest_distances_of_other_pairs_Å": {"Sc–Cr": 3.53}, "lowest_mixture_of_other_formulas": [{"formula": "CrGa", "space_group": "P4/mmm", "share_of_atoms": 0.571, "formation_energy_eV_per_atom": -0.126, "structure_is_by_analogy": true}, {"formula": "ScGa2", "space_group": "Imma", "share_of_atoms": 0.429, "formation_energy_eV_per_atom": -0.624, "structure_is_from": "the Materials Project"}], "energy_above_that_mixture_meV_per_atom": 29}, "notes_on_the_results": {"notes": ["The formation energy is relative to hcp Sc (ferromagnetic in r²SCAN, unlike the real metal; the moments lower that metal by about 40 meV per Sc atom), antiferromagnetic bcc Cr and α-Ga.", "The relaxed crystal is itself among the listed phases, one built by analogy with a form of ScV₂Ga₄."]}, "run_times": {"relaxation_and_ground_state": ["The learned potential PET-OMat, first guess at the structure, which DFT may not use (7 atoms): 9 s on 4 vCPUs (AMD EPYC).", "r²SCAN single point, 14 runs: from 9 s (7 atoms, 8×8×8 k-mesh, light settings) to 38 s (14 atoms, 256 k-points, spin-polarised, light settings) on 4 vCPUs (AMD EPYC), summing to 4.9 min.", "r²SCAN single point, 13 runs (spin-polarised): from 11 s (14 atoms, 256 k-points, light settings) to 38 s (28 atoms, 128 k-points, light settings) on 16 vCPUs, summing to 4.8 min.", "r²SCAN relaxation, 11 runs (spin-polarised): from 10 s (7 atoms, 360 k-points, 5 steps) to 80 s (28 atoms, 96 k-points, 6 steps) on 16 vCPUs, summing to 5.7 min.", "r²SCAN single point, 2 runs (7 atoms, spin-polarised, light settings): 23 s (360 k-points) and 24 s (8×8×8 k-mesh) on 4 vCPUs (AMD EPYC).", "r²SCAN single point with band energies (14 atoms, 384 k-points, bands at 118 k-points, spin-polarised): 26 s on 16 vCPUs (AMD EPYC).", "Together these used 3.3 vCPU-hours."]}}